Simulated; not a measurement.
{"molecule": "SiPh(OMe)", "what": "The cross section and rate for the ionisation of methoxo(phenyl)silicon by electrons, with its polarisability, in the gas", "formula": "C7H8OSi", "ligands": {"Ph": "phenyl", "OMe": "methoxo"}, "about": "Each species is calculated as one molecule in vacuum, in its lowest form found. Molecules are chosen to fill series, and some have never been made.", "series": ["The ions of Si(OMe)X, in the gas", "The ions of SiPh(OMe)ₙ, in the gas"], "method": {"structure": "The lowest form found of the neutral, a singlet, from starts that the learned potential OrbMol-v2 proposed. It was relaxed in ωB97X-D3(BJ), in PySCF.", "cross_section": "The binary-encounter-Bethe (BEB) model of Kim and Rudd (Phys. Rev. A 50, 3954), a formula with no fitted constant, on the binding and kinetic energies of Hartree–Fock orbitals from PySCF 2.15.1. Those are in def2-TZVP. The level with the largest share (96%) of the orbital that ωB97X-D3(BJ)'s ion lacks is moved to ωB97M-V's vertical ionisation energy, as is any that lies above that, and the others keep Hartree–Fock's energies, which are often too deep. The rates depend strongly on those levels, so they're rougher than the peak. It's the total over all the ions that a collision gives, but leaves out excitation followed by autoionisation. Orbitals of like energies are listed together. Atoms beyond Ne have that basis uncontracted, and SBKJC core potentials, after Huo and Kim (Chem. Phys. Lett. 319, 576). Ionisation from those cores is left out.", "on_G₀W₀'s_levels": "The same sum, on ωB97X-D3(BJ)'s orbitals in that basis, with their binding energies from PySCF's G₀W₀ (density-fitted, by analytic continuation), and with no level moved. Each estimates a band of the photoelectron spectrum, without spin–orbit coupling, though beyond about 20 eV a real band often breaks up into satellites. Levels that DFT puts deeper than 40 eV only keep DFT's energies, and are marked so. A level's make-up is Löwdin's, in the free atoms' orbitals.", "dipole_and_polarisability": "ωB97M-V without its VV10 term, in PySCF, with all electrons in x2c-TZVPPall and diffuse functions. The polarisability is the electronic part alone, from the dipole in small static fields."}, "checks_against_measurements": ["On 13 measured peak cross sections of main-group molecules (etchants, CO2 and halides of Si, Ga, Ge and Sn), BEB on Hartree–Fock's levels is off by a mean of 1.54 Å² (20.6%), and it misses the limits that were set beforehand (20% in values, 50% in their differences, and 85% of those with the right sign). Its mean signed error is -9.8%, and its largest is 3.71 Å². Its differences between related molecules are 38% off, and 10 of the 11 that are clearly not zero have the right sign. On those 13, BEB on G₀W₀'s levels is off by 22.7%, and misses the limits too. On 7 more (alcohols, oxides of nitrogen and C2H2), which are too few to judge, the two are off by 12.5% and 20.6%, or 16.1% and 19.5% with a rough value for SiMe4.", "The rates, and the cross sections away from the peak, aren't checked.", "On 240 measured photoelectron bands up to 20 eV, of 50 small closed-shell molecules with no metal (matched in order), G₀W₀ is off by a mean of 0.24 eV (1.6%) and at most 1.0 eV, which passes the limit of 3% that was set beforehand. On 58 measured first bands of closed shells, many with heavy atoms, G₀W₀ is off by a mean of 0.15 eV (1.3%) and at most 0.5 eV, which passes the limit of 3% that was set beforehand. Radicals' aren't checked.", "On 16 measured polarisabilities (of hydrides, halides, three metallocenes and OsO4), ωB97M-V is off by a mean of 0.31 Å³ (3.6%), which passes the limit of 6% that was set beforehand, as do its trends. It had no case like this one, so this counts as unchecked."], "vertical_ionisation_energy_eV": {"ωB97M-V": 8.21, "PBE0-D3(BJ)": 8.0, "r²SCAN-D4": 7.86, "B2GP-PLYP-D3(BJ)": 8.09, "CCSD(T)": 8.26}, "Hartree–Fock_orbitals_[binding_eV,kinetic_eV,electrons]": [[8.7, 21.2, 2, "moved to the ionisation energy"], [9.2, 27.7, 4], [12.7, 41.7, 2], [12.7, 46.7, 2], [13.4, 37.2, 2], [13.7, 23.8, 2], [13.8, 39.3, 2], [15.3, 37.3, 2], [15.9, 32.1, 2], [16.7, 38.8, 2], [17.1, 36.4, 6], [18.7, 35.2, 2], [19.4, 29.6, 2], [22.3, 38.6, 4], [25.3, 41.2, 2], [27.5, 41.9, 4], [31.2, 39.0, 2], [36.8, 69.1, 2], [305.9, 435.9, 14], [559.4, 794.4, 2]], "BEB_cross_section_Å²": {"10 eV": 0.764, "12 eV": 1.99, "15 eV": 4.07, "20 eV": 8.08, "30 eV": 14.2, "50 eV": 19.2, "70 eV": 20.2, "100 eV": 19.5, "200 eV": 15.4, "500 eV": 8.99, "1000 eV": 5.45}, "its_peak": {"eV": 72, "Å²": 20.2}, "BEB_rate_coefficient_for_Maxwellian_electrons_m³_per_s": {"kT = 2 eV": {"value": 9.8e-16, "with_the_methods'_highest_and_lowest_ionisation_energies": [9.6e-16, 1.1e-15]}, "kT = 3 eV": {"value": 6.1e-15, "with_the_methods'_highest_and_lowest_ionisation_energies": [6e-15, 6.6e-15]}, "kT = 5 eV": {"value": 3.3e-14, "with_the_methods'_highest_and_lowest_ionisation_energies": [3.2e-14, 3.4e-14]}, "kT = 10 eV": {"value": 1.5e-13, "with_the_methods'_highest_and_lowest_ionisation_energies": [1.5e-13, 1.5e-13]}}, "on_G₀W₀'s_levels": {"G₀W₀_levels_[binding_eV,kinetic_eV,electrons,make-up]": [[8.4, 24.8, 2, "40% Si 3p, 29% Si 3s"], [9.3, 30.5, 4, "95% C 2p"], [11.5, 45.5, 2, "43% C 2p, 30% O 2p"], [11.5, 47.6, 2, "57% O 2p"], [12.2, 38.1, 2, "68% C 2p, 29% H 1s"], [12.6, 24.8, 2, "93% C 2p"], [12.6, 38.6, 2, "39% C 2p, 20% O 2p"], [13.8, 38.4, 2, "62% C 2p"], [14.5, 33.0, 2, "72% C 2p, 24% H 1s"], [15.0, 38.4, 2, "75% C 2p"], [15.6, 35.8, 6, "49% C 2p, 22% H 1s"], [16.9, 35.5, 2, "40% C 2p, 26% O 2p"], [17.6, 29.3, 2, "50% C 2p"], [19.5, 39.2, 4, "52% C 2p, 30% C 2s"], [22.6, 42.8, 2, "38% C 2s, 29% H 1s"], [23.4, 42.5, 4, "60% C 2s, 27% C 2p"], [26.2, 39.6, 2, "72% C 2s"], [31.2, 69.2, 2, "66% O 2s"], [279.9, 435.4, 14, "99% C 1s", "DFT's"], [523.1, 793.8, 2, "100% O 1s", "DFT's"]], "BEB_cross_section_Å²": {"10 eV": 0.607, "12 eV": 1.81, "15 eV": 4.36, "20 eV": 9.19, "30 eV": 16.1, "50 eV": 21.5, "70 eV": 22.5, "100 eV": 21.7, "200 eV": 17.0, "500 eV": 9.89, "1000 eV": 5.97}, "its_peak": {"eV": 70, "Å²": 22.5}, "BEB_rate_coefficient_for_Maxwellian_electrons_m³_per_s": {"kT = 2 eV": 9.3e-16, "kT = 3 eV": 6.3e-15, "kT = 5 eV": 3.5e-14, "kT = 10 eV": 1.7e-13}, "agreement": "Its first level, at 8.44 eV, is 3% above ωB97M-V's vertical ionisation energy. Its peak is 12% above that on Hartree–Fock's levels, and its rate at kT = 3 eV is 3% above theirs."}, "in_ωB97M-V": {"dipole_moment_D": 0.72, "mean_polarisability_Å³": 18.1}, "atoms_in_ωB97X-D3(BJ)_Å": "Si 0.000 0.000 0.000; C -0.037 2.689 0.792; C -0.244 4.067 0.690; C -0.748 4.599 -0.497; C -1.042 3.760 -1.578; C -0.833 2.386 -1.469; C -0.328 1.829 -0.280; H 0.360 2.271 1.726; H -0.014 4.725 1.533; H -0.913 5.678 -0.585; H -1.436 4.184 -2.506; H -1.062 1.726 -2.310; C -0.431 -1.942 -1.824; O -0.474 -0.566 -1.481; H 0.222 -2.081 -2.700; H -1.445 -2.286 -2.083; H -0.047 -2.559 -0.992", "run_times": ["ωB97X-D3(BJ) relaxations of a neutral species, with its vibrations, and its single points in four functionals and with spin–orbit coupling, and its ions at that structure, its Hartree–Fock orbitals and its dipole in small fields, in PySCF (17 atoms): 702 s on 8 vCPUs (AMD EPYC).", "ωB97X-D3(BJ) single points of a neutral and its cation, with the neutral's Hartree–Fock orbitals and G0W0 levels, in PySCF (17 atoms): 138 s on 8 vCPUs (AMD EPYC)."]}